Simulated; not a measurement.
{"formula": "Li5Tl2", "space_group": "R-3m", "property": "electric field gradients and quadrupole couplings", "method": {"name": "r²SCAN", "program": "dft", "known_error": "In our tests on 74 crystals, 83 quadrupole couplings of various elements lay typically 10% from the measured ones, and within 25% four times in five, though small ones can be far off."}, "notes": ["The gradients are for atoms at rest. Vzz is the tensor's principal value of largest size. A coupling is the size of eQVzz/h, for the isotope's tabulated quadrupole moment Q (Stone, IAEA, INDC(NDS)-0833, 2021). A site's number counts its element's sites in the structure's order.", "Spin–orbit coupling is left out, which can move the gradients at and beside Tl. In our tests it moved some heavy elements' by next to nothing, and Bi's in Bi₂Se₃ by over half.", "We haven't compared a gradient at Tl with measurement, so the known error doesn't cover it."], "caution": "Some of these results are doubtful; see the notes after them.", "values": {"sites": {"Li1": {"Vzz_1e21_V_per_m2": -0.03}, "Li2": {"Vzz_1e21_V_per_m2": 0.02}, "Li3": {"Vzz_1e21_V_per_m2": -0.01}, "Tl": {"Vzz_1e21_V_per_m2": -4.3, "asymmetry": 0.0}}}, "structure": {"cell": {"a": 4.698, "c": 20.353}, "sites": [["Li", "3a", 0, 0, 0], ["Li", "6c", 0, 0, 0.146], ["Li", "6c", 0, 0, 0.2875], ["Tl", "6c", 0, 0, 0.4258]], "relaxed_in": "r²SCAN", "starting_structure": "a measured one from the Crystallography Open Database"}, "ground_state": {"method": "r²SCAN", "program": "dft", "energy_above_hull_meV_per_atom": 0, "magnetic_order": "none"}, "notes_on_the_results": {"notes": ["At Tl, a coarser mesh of k-points may change the gradient by up to a quarter, or by 0.04 × 10²¹ V/m² where it is small.", "At Li1 the asymmetry comes out as 0.00, with Vzz along c (towards a neighbouring Li), and 7Li's coupling and highest NQR line as 0.028 and 0.014 MHz. Only Vzz is given as a value, and it shows only that the gradient is near zero, since in a metal so small a one may be mostly the k-mesh's noise.", "At Li2 the asymmetry comes out as 0.00, with Vzz along c (towards a neighbouring Li), and 7Li's coupling and highest NQR line as 0.017 and 0.009 MHz. Only Vzz is given as a value, and it shows only that the gradient is near zero, since in a metal so small a one may be mostly the k-mesh's noise.", "At Li3 the asymmetry comes out as 0.00, with Vzz along c (along its bonds to Li and Tl), and 7Li's coupling and highest NQR line as 0.005 and 0.0025 MHz. Only Vzz is given as a value, and it shows only that the gradient is near zero, since in a metal so small a one may be mostly the k-mesh's noise."]}, "run_times": {"this_property": ["r²SCAN single point with electric field gradients (7 atoms, 3,136 k-points): 7 s on 16 vCPUs (AMD EPYC).", "r²SCAN single point with electric field gradients (7 atoms, 1,568 k-points): 12 s on 4 vCPUs (AMD EPYC).", "Together these used 2.7 vCPU-minutes."]}}